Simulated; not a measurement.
{"formula": "CaFeV(P2O7)2", "space_group": "P1", "property": "Bader charges", "method": {"name": "r²SCAN+U (U = 2.5 eV on Fe and 1 eV on V), with Bader's analysis of the density", "program": "our DFT code", "known_error": "In our tests on over 100 crystals, our DFT code's and VASP's mean charges of an element differed by 0.01 e in the median, and by about 0.3 e at most, in perchlorates, where our DFT code's match a calculation with all the electrons."}, "notes": ["Sites are numbered by element in the order of the structure's list, and are given only where an element's atoms differ by 0.05 e or more.", "A Bader charge is not an oxidation state: in a salt it's usually smaller, and in an alloy it also counts how the atoms share the space.", "Our own script averages the atoms' charges, and gives any maximum of the density on a bond between two like atoms of a non-metal or metalloid to those atoms.", "The remaining notes are on the crystal's structure and ground state.", "In our tests on oxides, the gap in r²SCAN with a U missed measured ones by 0.5 eV on average, and was about as often too wide as too narrow.", "r²SCAN+U can choose the wrong magnetic order, or give one to a crystal that really has none."], "caution": "The crystal's structure or ground state is in some doubt; see the notes after the results.", "values": {"mean_charges_e": {"Ca": 1.68, "Fe": 2.08, "V": 2.08, "P": 3.88, "O": -1.53}, "charges_of_unlike_sites_e": {"O1": -1.49, "O2": -1.52, "O3": -1.53, "O4": -1.6, "O5": -1.61, "O6": -1.48, "O7": -1.49, "O8": -1.55, "O9": -1.5, "O10": -1.53, "O11": -1.5, "O12": -1.52, "O13": -1.52, "O14": -1.53}, "mean_basin_volumes_Å3": {"Ca": 12.9, "Fe": 7.6, "V": 7.9, "P": 2.8, "O": 15.5}}, "structure": {"cell": {"a": 4.842, "b": 7.149, "c": 7.947, "alpha": 89.17, "beta": 88.82, "gamma": 73.11}, "sites": [["Ca", "1a", -0.0103, -0.0062, 0.0139], ["Fe", "1a", 0.012, 0.0052, 0.5646], ["V", "1a", 0.5688, 0.4749, 0.0732], ["P", "1a", 0.025, 0.6168, 0.8318], ["P", "1a", 0.1817, 0.2548, 0.2743], ["P", "1a", 0.4067, 0.2294, 0.7636], ["P", "1a", 0.5721, 0.8573, 0.3305], ["O", "1a", 0.0679, 0.2372, 0.4486], ["O", "1a", 0.1903, 0.6453, 0.9895], ["O", "1a", 0.1914, 0.1093, 0.7774], ["O", "1a", 0.235, 0.4529, 0.7198], ["O", "1a", 0.3642, 0.0345, 0.2143], ["O", "1a", 0.3749, 0.3855, 0.2626], ["O", "1a", 0.4009, 0.8448, 0.4887], ["O", "1a", 0.5454, 0.231, 0.9355], ["O", "1a", 0.6236, 0.1678, 0.6238], ["O", "1a", 0.6334, 0.6902, 0.2104], ["O", "1a", 0.7598, 0.5554, 0.8751], ["O", "1a", 0.8453, 0.9192, 0.3553], ["O", "1a", 0.9497, 0.293, 0.1392], ["O", "1a", 0.9527, 0.8107, 0.738]], "relaxed_in": "r²SCAN+U (U = 2.5 eV on Fe and 1 eV on V)", "starting_structure": "a calculated one from the Alexandria database"}, "ground_state": {"method": "r²SCAN+U", "program": "our DFT code", "energy_above_hull_meV_per_atom": 18, "magnetic_order": "ferrimagnetic", "kind_of_order_is_decided_in_this_method": false}, "notes_on_the_results": {"notes": ["The basins leave out 2% of the cell, where the density is under 0.001 electrons per bohr³.", "The remaining notes are on the crystal's structure and ground state.", "The magnetic order is undecided, since the lowest states are too close to rank with confidence."]}, "run_times": {"this_property": ["Our DFT code, r²SCAN+U single point with Bader charges (21 atoms, 160 k-points, spin-polarised): 2.2 min on 16 vCPUs (AMD EPYC)."]}}